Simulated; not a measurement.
{"formula": "Y6Rh2In", "space_group": "Immm", "property": "electric field gradients and quadrupole couplings", "method": {"name": "r²SCAN", "program": "dft", "known_error": "In our tests on 74 crystals, 83 quadrupole couplings of various elements lay typically 10% from the measured ones, and within 25% four times in five, though small ones can be far off."}, "notes": ["The gradients are for atoms at rest. Vzz is the tensor's principal value of largest size. A coupling is the size of eQVzz/h, for the isotope's tabulated quadrupole moment Q (Stone, IAEA, INDC(NDS)-0833, 2021). A site's number counts its element's sites in the structure's order.", "Spin–orbit coupling is left out, which can move the gradients at and beside In. In our tests it moved some heavy elements' by next to nothing, and Bi's in Bi₂Se₃ by over half."], "caution": "Some of these results are doubtful; see the notes after them.", "structure": {"cell": {"a": 9.441, "b": 9.728, "c": 10.311}, "sites": [["Y", "8l", 0, 0.2983, 0.2368], ["Y", "8m", 0.1905, 0, 0.1719], ["Y", "8n", 0.2871, 0.3185, 0], ["Rh", "4g", 0, 0.1657, 0], ["Rh", "4i", 0, 0, 0.3709], ["In", "2b", 0, 0.5, 0.5], ["In", "2d", 0.5, 0, 0.5]], "relaxed_in": "r²SCAN", "starting_structure": "a calculated one from the Alexandria database"}, "values": {"sites": {"Y1": {"Vzz_1e21_V_per_m2": 4.86, "asymmetry": 0.38}, "Y2": {"Vzz_1e21_V_per_m2": -2.06, "asymmetry": 0.32}, "Y3": {"Vzz_1e21_V_per_m2": -8.45, "asymmetry": 0.03}, "Rh1": {"Vzz_1e21_V_per_m2": 15.5, "asymmetry": 0.22}, "Rh2": {"Vzz_1e21_V_per_m2": -8.14, "asymmetry": 0.91}, "In1": {"Vzz_1e21_V_per_m2": -3.2, "asymmetry": 0.83, "Vzz_axis": "along c", "isotope": "115In", "quadrupole_coupling_size_MHz": 59.8, "highest_NQR_line_MHz": 9.38}, "In2": {"Vzz_1e21_V_per_m2": -3.65, "asymmetry": 0.82, "Vzz_axis": "along a", "isotope": "115In", "quadrupole_coupling_size_MHz": 68.1, "highest_NQR_line_MHz": 10.7}}}, "ground_state": {"method": "r²SCAN", "program": "dft", "energy_above_hull_meV_per_atom": 6, "magnetic_order": "none"}, "notes_on_the_results": {"notes": ["By Löwdin's projections, In1's p orbital along the axis of Vzz holds 0.98 electrons, and the two across it 0.96 each on average; In2's p orbital along the axis of Vzz holds 0.95 electrons, and the two across it 0.88 each on average. These counts move charge from anions to cations, so they compare only between sites with like neighbours, and to about 0.03 electron. In our tests an imbalance of under 0.2 electron followed the gradient poorly.", "At Y1, Y2, Y3, Rh1 and Rh2, a coarser mesh of k-points may change the gradient by up to a quarter, or by 0.04 × 10²¹ V/m² where it is small.", "Where the asymmetry is near 1, Vzz's sign and axis say little."]}, "run_times": {"this_property": ["r²SCAN single point with electric field gradients, 2 runs (18 atoms): 18 s (192 k-points) and 33 s (500 k-points) on 16 vCPUs (AMD EPYC).", "r²SCAN single point (18 atoms, 192 k-points): 23 s on 16 vCPUs (AMD EPYC).", "Together these used 20 vCPU-minutes."]}}